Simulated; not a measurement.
{"step": "NH* → H* + N*", "face": "C54-TiSi₂(131)", "about": "Part of a network of reactions for the thermal atomic layer deposition of TiSi2 on itself. The slab was cut from the crystal at rev-vdW-DF2's lattice (a = 4.805, b = 8.267, c = 8.541 Å), and is 7.5 Å thick, with its lowest 50% of atoms held and Si and Ti outermost. In rev-vdW-DF2 its surface energy is 10% above that of the lowest face that was tried, (111), at chemical potentials midway between those of the film's equilibria with its two neighbouring solids. In rev-vdW-DF2's tests of this slab with Cl, CO and an adatom, a finer k-mesh than the energies' moved an energy of adsorption by up to 0.01 eV (0.8%), a wider cell (where the site was the same) by 0.008 eV (0.5%), and more held layers by 0.01 eV (0.7%), where the percentages are of those energies' mean size. By rev-vdW-DF2's static energies this ending would take up more Si even at the film's Si-poor limit, so a lone fragment here binds to a face that would probably be partly covered. The film is taken to be this form of the crystal, though it may grow in another, or be amorphous.", "method": "Plane-wave PAW DFT in our DFT code. rev-vdW-DF2 made the structures and vibrations, from starts that learned potentials proposed, and r²SCAN+rVV10, optB88-vdW and RPBE are single points on those structures. optB88-vdW is close kin to rev-vdW-DF2, so their agreement shows little, and RPBE has no dispersion, so it binds large fragments too weakly. A star marks what is adsorbed. Each fragment is alone in its cell on a clean face, where a film that grows is crowded and rough. Energies are electronic, with no zero-point energy unless they say so. The slab is Ti24Si48, with its lowest 36 atoms held, in a cell of 1.11 nm² by 22.5 Å, with a dipole correction. Its k-mesh is 2×2 shifted for structures and 3×3 shifted for energies, which are extrapolated from a Gaussian smearing of 0.2 eV. Each energy had a search for lower electronic states. rev-vdW-DF2's also tested for a magnet, and the other methods have spin only where it found one. Wavenumbers are with the slab held still, so by the reduced mass the stretch of a bond to one of its atoms is too low, by up to about half where that atom is much the lighter. Reactants and products are each at their lowest found, and apart, from runs that aren't among those timed here. Atoms count as bonded within 1.22 times the sum of their covalent radii plus 0.1 Å, and hollows of different stacking aren't told apart.", "search": "The learned potential PET-MAD began 18 scans and 40 guesses with the bonds half made, and refined the lowest, which it also tried at 24 other places. Another learned potential climbed from 32 copies of the lowest tops. DFT tried 2 of the lowest paths, and a lower one may exist. Moves between sites and conformers are taken to be faster than the step. One calculator jumped between all these structures, which is the likely cause of any warning on its trajectory's energy.", "known_errors": ["Against 15 barriers of small molecules on Ru, Rh, Ir and NiAl, derived from measurements (three are those of functionals that match molecular beams, one of them RPBE), the mean absolute error was 0.41 eV (46% of the mean size) in rev-vdW-DF2, 0.50 (55%) in r²SCAN+rVV10, 0.35 (39%) in optB88-vdW and 0.16 (18%) in RPBE. On average rev-vdW-DF2 put the 7 from the gas 0.56 eV (77%) too low, the 5 splittings on the surface 0.29 eV (31%) too low and the 3 recombinations 0.28 eV (22%) too high. In rev-vdW-DF2, 29 differences between them of over 0.2 eV (0.87 on average) were 58% off, and 86% had the right sign. So rev-vdW-DF2 missed our pass mark (0.2 eV and 25%, with differences under 50% off and 85% right in sign). RPBE met it. Trends between faces are barely tested. No measured case had a halogen, a precursor or a large ligand, or was on Mo or a silicide.", "A random 162 steps were searched again on PET-MAD alone, about three times as hard and from another seed. In rev-vdW-DF2 its top was over 0.1 eV lower (about 14% of a typical barrier) in 24, and that much higher in 11. Only 10 of the lower ones were converged saddles that lead to the products, and those were at most 0.5 eV lower.", "As a test of the program alone, VASP made r²SCAN+rVV10 single points on the same structures for 1099 steps of smaller fragments without spin. Its barriers differed from our DFT code's by a mean 0.004 eV (0.6% of their mean size), and by at most 0.03."], "outcome": "The top is a saddle that was converged on DFT's forces, with a negative curvature along its mode. DFT relaxations from its two sides gave the structures before and after it. Those could stop at 0.05 eV/Å, so either may be a shelf and no true minimum.", "top_above_the_reactants_eV": {"rev-vdW-DF2": 1.63, "r²SCAN+rVV10": 1.74, "optB88-vdW": 1.64, "RPBE": 1.69, "range": "0.11 eV, 7% of their mean size (0.11 eV without RPBE)"}, "reaction_energy_eV": {"rev-vdW-DF2": 0.24, "r²SCAN+rVV10": 0.31, "optB88-vdW": 0.21, "RPBE": 0.31, "range": "0.10 eV, 37% of their mean size (0.10 eV without RPBE)", "signs": "agree"}, "rates": {"about": "By transition-state theory, at kT/h over the highest in free energy of the top and the two sides, with no tunnelling, diffusion or count of equivalent paths. Where two fragments meet, a constant is per site, and is to be multiplied by both coverages. The adsorbate's atoms vibrate harmonically on a rigid slab, with imaginary modes and those under 50 cm⁻¹ raised to that, which understates the entropy of what is loosely bound.", "°C": [200, 300, 400], "forward": {"rev-vdW-DF2_zero_point_change_to_the_top_eV": -0.15, "rev-vdW-DF2_prefactor_over_the_top_at_300_°C_per_s": "8.7e+12", "log10_rate_constant_per_s": {"rev-vdW-DF2": [-2.9, -0.1, 1.9], "r²SCAN+rVV10": [-4.0, -1.0, 1.1], "optB88-vdW": [-2.9, -0.1, 1.9], "RPBE": [-3.5, -0.6, 1.5], "range": [1.1, 0.9, 0.8], "range_without_RPBE": [1.1, 0.9, 0.8]}}, "backward": {"rev-vdW-DF2_zero_point_change_to_the_top_eV": -0.04, "rev-vdW-DF2_prefactor_over_the_top_at_300_°C_per_s": "1.1e+13", "log10_rate_constant_per_s": {"rev-vdW-DF2": [-1.4, 1.2, 3.0], "r²SCAN+rVV10": [-1.8, 0.8, 2.7], "optB88-vdW": [-1.9, 0.8, 2.7], "RPBE": [-1.3, 1.2, 3.0], "range": [0.6, 0.4, 0.3], "range_without_RPBE": [0.5, 0.4, 0.3]}}}, "in_rev-vdW-DF2": {"apart": {"NH*": "N to 1 Si and 2 Ti", "H*": "H to 2 Ti", "N*": "N to 1 Si and 2 Ti"}, "along_the_path": {"before": {"eV_against_the_top_on_the_structures_mesh": -1.64, "parting_N1–H2_Å": 1.02, "bonded": "N to 1 Si and 2 Ti"}, "top": {"eV_against_the_top_on_the_structures_mesh": 0.0, "parting_N1–H2_Å": 1.4, "bonded": "N to 1 Si and 2 Ti; H to 1 Ti"}, "after": {"eV_against_the_top_on_the_structures_mesh": -1.15, "parting_N1–H2_Å": 2.7, "bonded": "N to 1 Si and 2 Ti; H to 1 Si and 1 Ti"}}, "at_the_top": {"bonds_to_the_slab_Å": {"N1–Si(s)": [1.75], "N1–Ti(s)": [2.02, 2.1], "H2–Ti(s)": [1.81]}, "bader_charge_e": -1.67, "bader_charges_e": {"N1": -1.63, "H2": -0.04}, "work_function_eV": {"clean": 4.38, "with_it": 4.47}, "d_band_centre_of_the_bonded_atoms_when_clean_eV": 1.09, "largest_move_of_a_slab_atom_Å": 0.45, "wavenumbers_cm-1": "1383i 338 453 576 766 1479", "structure_Å": "N1 0.00 0.00 0.79; H2 0.15 1.39 0.81; Ti(s) -0.48 -1.49 -0.49; Ti(s) -1.41 1.28 -0.09; Si(s) 1.57 0.01 0.02"}}, "run_times": ["a search for a fragment's poses with the learned potential PET-MAD (74 atoms): 98 s on 16 vCPUs (AMD EPYC).", "a search for a step's saddles with the learned potential PET-MAD (74 atoms): 782 s on 16 vCPUs (Intel Xeon).", "rev-vdW-DF2 search for a saddle and its ends in our DFT code, with the learned potential PET-MAD choosing the steps (74 atoms): 395 s on 16 vCPUs (AMD EPYC).", "rev-vdW-DF2 relaxation of a slab in our DFT code (72 atoms): 31 s on 16 vCPUs (AMD EPYC).", "rev-vdW-DF2 single point on a slab in our DFT code, with a search for lower electronic states, 3 runs (72 to 74 atoms): 17 to 387 s each on 16 vCPUs (AMD EPYC, Intel Xeon).", "r²SCAN+rVV10 single point on a slab in our DFT code, with a search for lower electronic states, 2 runs (72 to 74 atoms): 89 to 97 s each on 16 vCPUs (AMD EPYC).", "optB88-vdW single point on a slab in our DFT code, with a search for lower electronic states, 2 runs (72 to 74 atoms): 41 s each on 16 vCPUs (AMD EPYC).", "RPBE single point on a slab in our DFT code, with a search for lower electronic states, 2 runs (72 to 74 atoms): 38 to 74 s each on 16 vCPUs (Intel Xeon).", "searches for saddles and their ends with a learned potential, and not DFT (74 atoms): 19 s on one shared H100.", "rev-vdW-DF2 force constants of an adsorbate by finite differences in our DFT code (74 atoms): 415 s on 16 vCPUs (Intel Xeon)."]}